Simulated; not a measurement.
{"formula": "Ag25Bi3O18", "space_group": "P-3", "property": "point defect", "of": {"defect": "C on O's site", "site": ["O", "6g", 0.0756, 0.1715, 0.7032]}, "method": {"name": "HSE06 supercell at one k-point, with the atoms held where r²SCAN left them after a search in PBEsol, and corrected for its size", "program": "VASP 6.6.1, with our DFT code for the band gap and the permittivities, and pydefect 0.10.1 for the correction", "known_error": "Only two deep acceptors' levels were checked, which were 0.06 and 0.13 eV deeper than measured."}, "notes": ["Only the nearest neighbours are listed, so longer bonds may be left out.", "The remaining notes are on the crystal's structure and ground state.", "r²SCAN puts Cu's and Ag's filled d levels too high, so such a compound's gap is typically 0.8 to 1.5 eV too narrow, and can close."], "caution": "Some of these results are doubtful; see the notes after them.", "values": {"host_band_gap_eV": 1.1, "stable_charges": [2, 1, 0], "further_charges_may_be_stable": true, "transition_levels": [{"charges": "+2/+1", "above_valence_band_eV": null, "below_conduction_band_eV": null}, {"charges": "+1/0", "above_valence_band_eV": null, "below_conduction_band_eV": null}]}, "structure": {"cell": {"a": 11.59, "c": 6.276}, "sites": [["Ag", "1a", 0, 0, 0], ["Ag", "3e", 0.5, 0, 0], ["Ag", "3f", 0.5, 0, 0.5], ["Ag", "6g", 0.0186, 0.2676, 0.1551], ["Ag", "6g", 0.0501, 0.7439, 0.3382], ["Ag", "6g", 0.234, 0.4831, 0.7465], ["Bi", "1b", 0, 0, 0.5], ["Bi", "2d", "1/3", "2/3", 0.2315], ["O", "6g", 0.0756, 0.1715, 0.7032], ["O", "6g", 0.1564, 0.4646, 0.0556], ["O", "6g", 0.1835, 0.6742, 0.4451]], "relaxed_in": "r²SCAN", "starting_structure": "a measured one from the Crystallography Open Database"}, "ground_state": {"method": "r²SCAN", "program": "our DFT code", "energy_above_hull_meV_per_atom": 0, "magnetic_order": "none"}, "notes_on_the_results": {"notes": ["Charges from +2 to −2 were calculated, in a supercell of 92 atoms whose images lie 11.6 Å apart. There, at one mean-value k-point, away from Γ, VASP relaxed 17 defect structures with PBEsol, and then, with r²SCAN, the best at each charge that the defect held. A relaxation stops, often at its first step in the second functional, once it is predicted to gain under 4 meV more in the first or 8 meV in the second, and that gain is counted. One that runs out of steps may have up to 50 meV left. The size correction (after Kumagai and Oba) uses a static permittivity taken as 14.0 to 14.9 by axis. In our DFT code's perturbation theory with r²SCAN a polar vibration is too near zero in frequency to fix the permittivity, and that vibration is taken as real and very soft. That functional gives this crystal a direct gap of only 0.43 eV, so the permittivity is a rough one, from a coarse k-mesh that avoids the points of high symmetry. Of three sites it is on the one that is lowest at a charge of −2, by 0.82 and 0.91 eV in PBEsol. Its other charges were started only there, and on another site its levels may differ.", "VASP then ran HSE06 on two of the defect's structures and on the perfect cell, with the atoms held. Those are the states that were stable in r²SCAN or might become so, and the hybrid hasn't tested any other charge. The valence-band top is the perfect cell's highest level, moved by r²SCAN's step from its k-point to the true top, and the gap of 1.1 eV is HSE06's by our DFT code. These values leave out spin–orbit coupling, which hardly changes the ground state's gap.", "A carrier that is widely spread in r²SCAN isn't shown to be localised in the hybrid. In so small a cell its exchange with itself and the size correction then make its level too deep, so that isn't settled.", "As the Fermi level rises through the gap, the defect's charge goes from +2 to +1, then 0. (+2/+1) isn't settled, and came out 1.01 eV above the valence-band top and 0.09 eV below the conduction-band bottom. (+1/0) isn't settled: at a charge of 0, a further electron may well be held like the one before it, but this method can't show by how much. It isn't known whether the defect can turn negative.", "Counting from the valence-band top, the study from r²SCAN's energies, in the same gap, has (+2/+1) not settled; (+1/0) not settled. Not all of that study's levels are settled.", "At a charge of +1, with one unpaired electron and 77% of the atoms' spin on six O and one Bi, it has 1 O at 1.15 Å and 2 Ag at 2.18 to 2.22 Å, where O had 3 Ag at 2.13 to 2.54 Å and 1 Bi at 2.15 Å (of which 1 Ag is now 3.67 Å away and 1 Bi is now 3.28 Å away), and lies 1.8 Å off the site, and one O atom has moved 1.9 Å off its site. At a charge of +2, it has 1 O at 1.18 Å and 2 Ag at 2.25 Å, where O had 3 Ag at 2.13 to 2.54 Å and 1 Bi at 2.15 Å (of which 1 Ag is now 3.74 Å away and 1 Bi is now 3.29 Å away), and lies 1.8 Å off the site, and one O atom has moved 1.8 Å off its site.", "At a charge of +2, HSE06 leaves a force of 1.6 eV/Å, net of any in the perfect cell, on an atom, so that state might gain up to some tenths of an eV by relaxing.", "Not every starting structure settled in the search for a distortion that traps an electron at a charge of +2, so a lower state at a charge of +1 may have been missed.", "The remaining notes are on the crystal's structure and ground state.", "The ground state's band edges weren't searched for again with spin–orbit coupling, so its gap with that may be too wide."]}, "run_times": {"this_property": ["Our DFT code, r²SCAN single point (46 atoms, 16 k-points): 36 s on 4 vCPUs (Intel Xeon 6975P-C).", "Our DFT code, HSE06 single point with band energies (46 atoms, 9 k-points, bands at 1 k-point): 2.6 min on 32 vCPUs (AMD EPYC).", "Our DFT code, r²SCAN single point with band energies (46 atoms, 36 k-points, bands at 4 k-points): 46 s on 4 vCPUs (AMD EPYC 9R45).", "Our DFT code, r²SCAN DFPT permittivity and Born charges with their ground state (46 atoms, 16 k-points): 35 min on 16 vCPUs (AMD EPYC).", "Our DFT code, r²SCAN DFPT Γ-point phonons with their ground state (46 atoms, 16 k-points): 11 h on 16 vCPUs (AMD EPYC).", "pydefect, finite-size charge corrections, 19 runs: 2 to 3 s each on 4 vCPUs (AMD EPYC), summing to 48 s.", "Its runs, timed or not, include those on the perfect crystal, and the semilocal search for the defect's structures."]}}